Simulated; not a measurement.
{"formula": "K4MgPu3O12", "space_group": "Im-3m", "property": "electric field gradients and quadrupole couplings", "method": {"name": "r²SCAN+U (U = 1 eV on Pu)", "program": "dft", "known_error": "In our tests on 74 crystals, none a known magnet or with a U, 83 quadrupole couplings lay typically 10% from the measured ones, but small ones can be far off, and in four salts with nearly degenerate d orbitals Fe's Mössbauer splittings were mostly 1.6 to 3 times too large."}, "notes": ["The gradients are for atoms at rest. Vzz is the tensor's principal value of largest size. A coupling is the size of eQVzz/h, for the isotope's tabulated quadrupole moment Q (Stone, IAEA, INDC(NDS)-0833, 2021). A site's number counts its element's sites in the structure's order.", "Spin–orbit coupling is left out, which can move the gradients at and beside Pu. In our tests it moved some heavy elements' by next to nothing, and Bi's in Bi₂Se₃ by over half.", "The remaining notes are on the crystal's structure and ground state.", "r²SCAN+U can choose the wrong magnetic order, or give one to a crystal that really has none."], "caution": "The crystal's structure or ground state is in some doubt; see the notes after the results.", "values": {"sites": {"K": {"Vzz_1e21_V_per_m2": -0.185, "asymmetry": 0.5, "isotope": "39K", "quadrupole_coupling_size_MHz": 0.269, "highest_NQR_line_MHz": 0.14}, "Mg": {"Vzz_1e21_V_per_m2": 0.0}, "Pu": {"Vzz_1e21_V_per_m2": null}, "O1": {"Vzz_1e21_V_per_m2": 4.56, "asymmetry": 0.06, "isotope": "17O", "quadrupole_coupling_size_MHz": 2.82, "highest_NQR_line_MHz": 0.846}, "O2": {"Vzz_1e21_V_per_m2": 5.54, "asymmetry": 0.04, "isotope": "17O", "quadrupole_coupling_size_MHz": 3.43, "highest_NQR_line_MHz": 1.03}}}, "structure": {"cell": {"a": 8.382}, "sites": [["K", "8c", 0.25, 0.25, 0.25], ["Mg", "2a", 0, 0, 0], ["Pu", "6b", 0, 0.5, 0.5], ["O", "12d", 0.25, 0, 0.5], ["O", "12e", 0.2667, 0, 0]], "relaxed_in": "r²SCAN+U (U = 1 eV on Pu)", "starting_structure": "a calculated one from the Alexandria database"}, "ground_state": {"method": "r²SCAN+U", "program": "dft", "energy_above_hull_meV_per_atom": 54, "magnetic_order": "ferromagnetic"}, "notes_on_the_results": {"notes": ["In 10²¹ V/m², Vzz comes out as +39.7 (asymmetry 0.06) at Pu. That isn't given as a value, since the f shell may be partly filled, and this calculation can't be relied on for which of its orbitals are filled.", "The gradients are those of the magnetic state, whose order, uneven filling of the orbitals or slight distortion can give a site a gradient or an asymmetry that the structure's symmetry forbids. Where it makes a site's atoms differ, the largest is given. Vzz runs from −0.185 to +0.105 at K. An NQR line leaves out the hyperfine field of that order, which would split it.", "The remaining notes are on the crystal's structure and ground state.", "The ground state's moments on plutonium are the spins alone, without the orbital moments that spin–orbit coupling brings. The real moments on plutonium, and their order, may be quite different, or they may vanish.", "The gap depends on the magnetic order: on the k-points of the final runs in r²SCAN+U, an order with opposed spins at +4.1 meV per Pu has a gap about 0.3 eV wider than the given order's.", "An order of the f orbitals shifts atoms by up to 0.02 Å, which is averaged out in the structure that is given.", "The electrons with a U may settle in several states, and this is the lowest that a search found in this cell."]}, "run_times": {"this_property": ["r²SCAN+U single point with electric field gradients (20 atoms, 160 k-points, spin-polarised): 43 s on 16 vCPUs (Intel Xeon)."]}}